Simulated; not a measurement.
{"formula": "K3Na3CoBr8", "space_group": "R-3m", "property": "magnetic ordering temperature, exchange couplings and magnons", "method": {"name": "r²SCAN+U+rVV10 (U = 2.3 eV on Co) fit to collinear orders' energies, with a classical Monte Carlo", "program": "The DFT code and UppASD 6.0.2", "known_error": "On oxides and fluorides with a U it was mostly too low, and came within a quarter of the measured ordering temperature for 7 of 9 in our first test but only 1 of 11 in a second, where it gave 0.1 to 2 times the measured one, and it was far too high for a ferromagnetic iodide."}, "notes": ["These values belong to the calculated collinear order, which may well not be the real one, and another order would have others.", "The couplings are from the energies of collinear orders, with the relaxed crystal held. 6 runs were made, in cells of up to 30 atoms. The k-meshes have 12 to 16 points.", "The model leaves out anisotropy, which can hold a collinear order against a small gain.", "The Curie–Weiss temperature is much rougher than an ordering temperature, and can have the wrong sign where couplings compete.", "A coupling's neighbours are the number of such pairs that an atom of its first site has, on average.", "With the same couplings, quantum spins S would have mean-field and Curie–Weiss temperatures (S + 1)/S times as large as these classical ones.", "With a U the couplings and magnons may still be too strong. Classical spins order too low, which can hide that in the temperature.", "The remaining notes are on the crystal's structure and ground state.", "In our tests on five chlorides and bromides, the gap in r²SCAN with a U was up to 1.5 eV too narrow.", "r²SCAN+U+rVV10 can choose the wrong magnetic order, or give one to a crystal that really has none."], "caution": "Some of these results are doubtful; see the notes after them.", "structure": {"cell": {"a": 8.48, "c": 22.218}, "sites": [["K", "9d", 0.5, 0, 0.5], ["Na", "9e", 0.5, 0, 0], ["Co", "3a", 0, 0, 0], ["Br", "6c", 0, 0, 0.2595], ["Br", "18h", 0.1503, 0.8497, 0.0668]], "relaxed_in": "r²SCAN+U+rVV10 (U = 2.3 eV on Co)", "starting_structure": "a calculated one from the Alexandria database"}, "values": {"neel_temperature_K": null, "mean_field_temperature_K": null, "curie_weiss_temperature_K": -2.9, "model_keeps_the_order": false, "magnon_bandwidth_meV": null, "mean_spins_with_what_they_induce_μB": {"Co": 3.0}, "chief_couplings": [{"pair": "Co–Co", "distance_Å": 8.48, "neighbours": 6, "spins": "67% opposed", "J_meV": -0.09}, {"pair": "Co–Co", "distance_Å": 8.88, "neighbours": 6, "spins": "67% opposed", "J_meV": -0.03}]}, "ground_state": {"method": "r²SCAN+U+rVV10", "program": "dft", "energy_above_hull_meV_per_atom": 34, "magnetic_order": "antiferromagnetic", "kind_of_order_is_decided_in_this_method": false}, "notes_on_the_results": {"notes": ["They are fitted to E = −Σ J e·e over pairs of unit vectors, so a positive J favours parallel spins. There are 2 couplings, out to 8.9 Å, which take in those of longer bonds. The fit misses the energies by 0.00 meV per spin, where those energies span 0.49 meV per spin.", "All of one atom's couplings add up to: Co +0.25 meV. In such a sum each counts as positive where it favours this order. In the model, parallel spins lie 0.49 meV per spin above this order, with the structure held.", "Cooled in UppASD, the model ends in a spiral or canted state, 0.02 meV per spin below this order. That gain is 14.7% of the cooled state's energy. In that state the Co–Co pairs at 8.48 Å that are parallel in this order have a mean cosine of −0.31, and the Co–Co pairs at 8.48 Å that are opposed in this order have a mean cosine of −0.57.", "In a classical Monte Carlo (UppASD) the cooled state orders at 0.40 K, against 1.1 K in mean field. Since that state isn't the collinear order that was calculated, neither of its temperatures is given as a value. In one direction the order has next to no stiffness, so the Monte Carlo's figure depends much on the shape of the sample that was simulated, and isn't given as a value.", "The remaining notes are on the crystal's structure and ground state.", "The magnetic order is undecided, since the lowest states are too close to rank with confidence. The spins lie 8.5 Å or more apart and hardly couple, so they would be paramagnetic at all but the lowest temperatures."]}, "run_times": {"this_property": ["r²SCAN+U+rVV10 single point, 6 runs (30 atoms, spin-polarised): from 10 s to 24 s (both of those: 12 k-points) on 16 vCPUs (Intel Xeon), summing to 99 s.", "UppASD, classical Heisenberg Monte Carlo temperature scan with the model's ground state (2 spins and 12 couplings per cell, supercells of some thousands of spins): 90 s on 16 vCPUs (AMD EPYC).", "Together these used 50 vCPU-minutes."]}}